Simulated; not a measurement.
{"formula": "BaAlGe", "space_group": "P-6m2", "property": "plasma frequency and Fermi velocity", "method": {"name": "r²SCAN", "program": "The DFT code and BoltzTraP2 26.3.1", "known_error": "In our tests on 28 metals, its plasma frequencies missed the measured ones by 13% in the median and were mostly too high, most of all in the magnets Fe and FeSn, at 1.7 and 2.6 times the measured."}, "notes": ["BoltzTraP2 interpolated the bands from 189 irreducible k-points. The sums over the Fermi surface are at 300 K, without spin–orbit coupling. The plasma frequency is Drude's, unscreened. All electrons are taken to have one mean free path λ, which isn't calculated. Correlations that make electrons heavier are left out."], "structure": {"cell": {"a": 4.352, "c": 5.207}, "sites": [["Ba", "1a", 0, 0, 0], ["Al", "1d", "1/3", "2/3", 0.5], ["Ge", "1f", "2/3", "1/3", 0.5]], "relaxed_in": "r²SCAN", "starting_structure": "a calculated one from the Materials Project"}, "values": {"plasma_frequency_eV": 3.45, "rms_fermi_velocity_1e5_m_per_s": 5.34, "resistivity_times_mean_free_path_1e-16_ohm_m2": 22.5, "lowest_plasma_frequency_eV": 2.47, "highest_plasma_frequency_eV": 3.85, "resistivity_times_mean_free_path_along_best_axis_1e-16_ohm_m2": 18.2, "resistivity_times_mean_free_path_along_worst_axis_1e-16_ohm_m2": 42.2}, "ground_state": {"method": "r²SCAN", "program": "dft", "energy_above_hull_meV_per_atom": 0, "magnetic_order": "none"}, "notes_on_the_results": {"notes": ["The plasma frequency is 3.85 eV in the ab plane and 2.47 along c, with a root mean square of 3.45.", "The resistivity times λ is 18.2 × 10⁻¹⁶ Ω m² in the ab plane and 42.2 along c, with a harmonic mean of 22.5."]}, "run_times": {"this_property": ["r²SCAN single point with band energies, 3 runs (3 atoms, 648 k-points): from 6 s (bands at 189 k-points) to 8 s (bands at 80 k-points) on 4 vCPUs, summing to 21 s.", "BoltzTraP2, band interpolation and Boltzmann transport, 2 runs (3 atoms, 2 bands): 4 s (80 irreducible k-points) and 4 s (189 irreducible k-points) on 4 vCPUs (Intel Xeon).", "Together these used 1.9 vCPU-minutes."]}}